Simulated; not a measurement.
{"property": "capture of carriers at a defect's level", "host": "α-quartz SiO₂", "formula": "SiO2", "space_group": "P3_221", "defect": "C on a site of Si next to S on a site of O", "symbol": "C_Si–S_O", "level": "(+2/+1)", "method": "Every value is calculated by DFT, and not measured, in our plane-wave PAW DFT code. Each is under its method's name: the screened hybrid HSE06; DD-r²SCAN, which is r²SCAN with a share of 1/ε∞ = 0.417 of unscreened exact exchange; the middle-range hybrid HISS; or plain r²SCAN, whose gap is too narrow. The cell has 144 sites, on r²SCAN's lattice, with one mean-value k-point and smooth cutoffs centred on 510 eV (HSE06 and HISS) and 540 eV (DD-r²SCAN and r²SCAN). Each charge's start came from a search of many sites, shapes and spins in r²SCAN and HSE06, on an earlier build. HSE06 relaxed those starts. To find two states that a downhill path joins, one charge's structure is then given the other charge and relaxed. Each method relaxed both states at those spins, and followed each along the line through the minima, with closed shells kept unpolarised. Lower electronic states were searched for at both minima's structures, and not at the other points. The points take a looser SCF tolerance than the default, which moved a test's energy by under 0.2 meV. Where the carrier leaves its orbital on the defect, the difference of the two curves is extended as a straight line. Levels have Kumagai and Oba's correction (Phys. Rev. B 89, 195205), and count from that method's own band edges. The ions beyond the cell are added, as a second vibration that a point charge displaces, to the relaxation energies, Huang–Rhys factors, light, barriers and cross-sections. Cross-sections follow Alkauskas, Yan and Van de Walle (Phys. Rev. B 90, 075202), on each method's anharmonic curves. All take HSE06's electron–phonon coupling with the bands within 26 meV of the edge, uncorrected for the cell's charge, and a point charge's Sommerfeld factor at HSE06's harmonic mean mass. That analysis is by our own code. There is no spin–orbit coupling, dispersion term, vibrational entropy or narrowing of the gap by vibrations.", "lab_check": {"result": "This kind missed most of the marks that were set before it was compared with measurements. Only its levels passed. The figures are HSE06's, mostly for Si, Ge and GaN, and no gate oxide or silicon nitride was checked.", "levels": "Passed in HSE06 and DD-r²SCAN, and missed in the other two. 55 of 57 were found, and missed by 0.13 eV on average (10% of the gap), and by up to 0.67. DD-r²SCAN's missed by 0.13, HISS's by 0.18 and r²SCAN's by 0.28. Differences within a host missed by 0.14 eV, which is 90% of their mean size, though those over 0.2 eV had the right sign in 93% of pairs. The only three in oxides (Ga₂O₃ and ZnO) were all about 0.4 eV too shallow (34 to 71% of their depth). HSE06's gaps of GaN and AlN are 8% too narrow, and the other hybrids' 5 to 16% too wide. Oxides' gaps may be further off.", "relaxation_energies": "Missed. 20 were too large by 0.17 eV on average (53% of the measured mean), as an offset and not a factor, and the other hybrids' were larger still. In GaN about 0.07 eV of that comes from how the measured ones are defined. Changes within a host were good to 28%, and those over 0.1 eV had the right sign in 96% of pairs. Ten phonon energies were 37% too low, largely as they leave out the ions beyond the cell.", "light": "Missed. All 16 energies were too low, by 0.45 eV on average (17%; DD-r²SCAN's missed by 12% and HISS's by 11%) and by up to 1.3 in ZnO, though changes over 0.2 eV within a host all had the right sign. Ten widths in GaN were within 11% on average, but their order was unreliable.", "cross_sections": "Missed badly. 30 of 44 got a value. The 16 that release under three times their relaxation energy were off by a median factor of 10, and by up to 10⁵. The other 14 were off by a median factor of about 6,000, and by up to 10¹⁰ or more, nearly all too low, as were all 7 at attractive centres.", "barriers": "Missed. The cross-sections' own had a value for only 11, which missed by 0.02 eV on average, or as much as their size. Of the 16 classical barriers on the curves, 8 were under 0.1 eV, and the rest were 0.12 to 2.3 eV. So a high barrier or a small cross-section here doesn't show that the real capture is slow."}, "known_error": "A random sample, of 69 levels of 25 defects, was repeated in HSE06 in a cell about twice as large, at one k-point. In gaps over 2 eV the levels moved by 0.3% of the gap on average, the relaxation energies by 1.5% of their mean and the barriers by 5% of theirs. In narrower gaps those were 1.3%, 7% and 27%, the last mostly in a few cases. Cross-sections typically moved under twofold, but at worst by over 10⁵ (in Ge). By the later, fuller set of those repeats, about one in nine distances between the minima, and one in seven Huang–Rhys factors, moved by 10% or more. Searching 26 crossings in all coordinates changed their barriers by about 20% of their mean, and lowered 5 by over 0.1 eV. In a small cell, VASP's HSE06 repeated 172 sums of the two relaxation energies to 0.3% of their mean in the wider gaps, and to 0.5% in the narrower. In one more it ended in another electronic state, and was 55% higher. A barrier that rests on an extended curve is rough. Searching 61 defects again, with three times the random moves, found a lower state at 7 of their 183 stable charges (4%).", "definitions": "Q is the mass-weighted distance along the straight line from the higher charge's minimum (x = 0) to the lower's (x = 1). A charge's relaxation energy is its energy at the other's structure above its own minimum. Its phonon energy is from the cell's curvature along Q about that minimum, and its Huang–Rhys factor counts the phonons in its relaxation. A barrier on the curves is the least classical energy at which the two states meet, with the carrier at its band's edge. Tunnelling or a crossing off the line can make a real activation energy far lower, and a repulsive centre's field adds to it. Marcus's is (released − λ)²/4λ, for the mean relaxation energy λ, where the two are within twofold. A capture is inverted if it releases more than the final charge's relaxation energy. Light's energies are vertical ones, between the level and that band's edge. They're given where they lie in the gap and both charges keep the carrier on the defect, and don't show that it glows. A width is at half height, for a Gaussian. It takes one vibration along the line for all those in the cell, and so is narrower than they would give wherever soft and stiff ones both take part. A cross-section is for direct capture by many phonons alone, into one final structure, and is the coefficient over √(3kT/m), with the density-of-states mass. It leaves out capture through excited or hydrogen-like states, other vibrations, Auger capture and light, so a real one can be far larger. The carrier is taken to be in its band, though many oxides trap holes by themselves. A host's atom between the sites, with an empty site beside it, has sometimes just swung aside by about 1 Å, with its bonds whole. A small v is a vacancy.", "notes_with_values_in_HSE06_unless_they_name_another_method": ["Some of these results are doubtful; see the notes after them."], "band_gap_eV": {"HSE06": 7.82, "DD-r²SCAN": 10.58, "HISS": 8.97, "r²SCAN": 6.61}, "level_above_valence_band_eV": {"HSE06": 0.87, "DD-r²SCAN": 2.22, "HISS": 1.39, "r²SCAN": -0.09}, "distance_between_the_minima_u½Å": {"HSE06": 6.4, "DD-r²SCAN": 6.66, "HISS": 6.56, "r²SCAN": 6.33}, "longest_move_of_an_atom_Å": {"HSE06": 0.83, "DD-r²SCAN": 0.86, "HISS": 0.84, "r²SCAN": 0.82}, "part_of_each_relaxation_energy_from_ions_beyond_the_cell_eV": 0.33, "states": [{"charge": 2, "net_spin_μB": 0, "structure_in_HSE06": "One C lies 0.81 Å from a 4-fold site of Si, with 3 O at 1.27 to 1.28 Å. One S lies between the sites, with 1 O at 1.83 Å and 1 Si at 2.06 Å. A 2-fold site of O is empty, 2.41 Å from the C and 1.09 Å from the S. Those two atoms are 3.12 Å apart.", "relaxation_energy_eV": {"HSE06": 1.91, "DD-r²SCAN": 2.21, "HISS": 2.11, "r²SCAN": 1.39}, "phonon_energy_meV": {"HSE06": 44, "DD-r²SCAN": 45, "HISS": 45, "r²SCAN": 40}, "Huang_Rhys_factor": {"HSE06": 39.0, "DD-r²SCAN": 44.0, "HISS": 42.0, "r²SCAN": 29.0}}, {"charge": 1, "net_spin_μB": 1, "structure_in_HSE06": "One C lies 0.92 Å from a 4-fold site of Si, with 3 O at 1.27 to 1.28 Å. One S lies 0.54 Å from a 2-fold site of O, with 1 Si at 2.09 Å and 1 C at 2.71 Å. Those two atoms are 2.71 Å apart.", "relaxation_energy_eV": {"HSE06": 3.57, "DD-r²SCAN": 3.95, "HISS": 3.9, "r²SCAN": 3.39}, "phonon_energy_meV": {"HSE06": 25, "DD-r²SCAN": 25, "HISS": 25, "r²SCAN": 24}, "Huang_Rhys_factor": {"HSE06": 130.0, "DD-r²SCAN": 150.0, "HISS": 150.0, "r²SCAN": 130.0}}], "electron_capture": {"reaction": "C_Si–S_O(+2) + e⁻ → C_Si–S_O(+1)", "centre": "attractive", "energy_released_eV": {"HSE06": 6.95, "DD-r²SCAN": 8.36, "HISS": 7.59, "r²SCAN": 6.7}, "barrier_rests_on_an_extended_curve_in": "HSE06, DD-r²SCAN, HISS and r²SCAN", "barrier_on_the_curves_eV": {"HSE06": "1.7 to over 2.5, by where the extension begins", "DD-r²SCAN": "over 2.5", "HISS": "1.9 to over 2.5, by where the extension begins", "r²SCAN": "1.7 to over 2.5, by where the extension begins"}, "Marcus's_barrier_eV": {"HSE06": 1.62, "DD-r²SCAN": 2.26, "HISS": 1.75}, "emitted_light_eV": {"HSE06": 3.38, "DD-r²SCAN": 4.41, "HISS": 3.69, "r²SCAN": 3.31}, "its_width_at_0_K_eV": {"HSE06": 0.84, "DD-r²SCAN": 0.88, "HISS": 0.88, "r²SCAN": 0.83}, "absorbed_light_that_frees_the_carrier_eV": {"DD-r²SCAN": 10.57}, "doubts_on_the_cross_section": "An attractive centre often captures much faster through its hydrogen-like states.", "direct_multiphonon_cross_section_at_300_K_cm²": {"DD-r²SCAN": "under 1e-24"}, "in_HSE06": {"coupling_eV_per_u½Å": 0.036, "coupling_taken_at": "C_Si–S_O(+1)", "Sommerfeld_factor_at_300_K": 51.0}}, "hole_capture": {"reaction": "C_Si–S_O(+1) + h⁺ → C_Si–S_O(+2)", "centre": "repulsive", "energy_released_eV": {"HSE06": 0.87, "DD-r²SCAN": 2.22, "HISS": 1.39, "r²SCAN": -0.09}, "barrier_on_the_curves_eV": {"DD-r²SCAN": 0.0}, "Marcus's_barrier_eV": {"HSE06": 0.32, "DD-r²SCAN": 0.06, "HISS": 0.22}, "absorbed_light_that_frees_the_carrier_eV": {"HSE06": 4.44, "DD-r²SCAN": 6.17, "HISS": 5.29, "r²SCAN": 3.29}, "doubts_on_the_cross_section": "A point charge overstates the repulsion of so heavy or weakly screened a carrier.", "direct_multiphonon_cross_section_at_300_K_cm²": {"HSE06": "under 1e-24", "HISS": "under 1e-24", "r²SCAN": "under 1e-24"}, "in_HSE06": {"coupling_eV_per_u½Å": 0.01, "coupling_taken_at": "C_Si–S_O(+1)", "Sommerfeld_factor_at_300_K": 4.2e-10}}, "agreement_between_methods": {"the_level_lies": {"in the gap's lower half": "HSE06, DD-r²SCAN and HISS", "outside the gap": "r²SCAN"}, "the_electron's_capture_is": {"inverted": "HSE06, DD-r²SCAN, HISS and r²SCAN"}, "the_hole's_capture_is": {"not inverted": "HSE06, HISS and r²SCAN", "inverted": "DD-r²SCAN"}, "range_of_λ_among_the_hybrids_as_percent_of_its_mean": 12}, "atoms_in_HSE06": {"orbital_that_takes_the_carrier": "By Löwdin's projections at x = 0.43 and one k-point, which can make like atoms differ, it has 70% on S1 (mostly p) and 21% on O4 (mostly p), and 0% on the half of the atoms that is furthest from the defect.", "bonds_and_near_distances_that_change_most_Å_from_+2_to_+1": ["O4–S1 1.828 → 2.885", "Si1–O4 1.732 → 1.605", "Si2–O4 1.731 → 1.611", "Si1–O6 1.562 → 1.606", "Si1–O5 1.564 → 1.607", "Si1–S1 2.057 → 2.094"], "columns": "atom | place at x = 0, in Å from the defect's middle | move to x = 1, in Å | moments at x = 0 and 1, in μB | Bader charges likewise", "nearest_atoms": ["C1 | -1.45 -0.63 -0.91 | -0.10 -0.02 -0.01 | 0.00 0.00 | 2.48 2.48", "S1 | 0.78 0.71 0.82 | -0.03 -0.25 -0.79 | 0.00 0.83 | -0.17 -0.70", "O1 | -0.78 -1.34 -1.71 | -0.15 -0.04 -0.05 | 0.00 0.01 | -1.42 -1.43", "O2 | -1.93 -1.12 0.17 | -0.04 -0.01 0.02 | 0.00 0.00 | -1.38 -1.39", "O3 | -1.59 0.63 -1.15 | -0.25 -0.06 -0.07 | 0.00 0.00 | -1.40 -1.43", "O4 | 1.75 0.54 2.36 | 0.18 -0.17 0.30 | 0.00 0.03 | -1.40 -1.67", "Si1 | 1.98 -0.87 1.38 | -0.10 0.23 0.03 | 0.00 0.04 | 3.22 3.24", "O5 | 3.36 -0.98 0.66 | -0.08 0.08 0.01 | 0.00 0.02 | -1.66 -1.67", "O6 | 1.38 -2.14 2.06 | -0.13 0.11 -0.14 | 0.00 0.00 | -1.66 -1.67", "Si2 | 2.71 1.79 3.08 | 0.02 -0.11 0.07 | 0.00 0.00 | 3.34 3.35", "O7 | 3.52 1.02 4.20 | 0.17 0.14 0.14 | 0.00 0.00 | -1.66 -1.67"]}, "curves_in_HSE06": {"columns": "x | Q in u½Å | the cell's energy in eV above its own minimum, of C_Si–S_O(+2) | of C_Si–S_O(+1). Brackets mark a point that the curve leaves out, as one charge's electrons are changing their state there or before it, and a dash one that wasn't obtained.", "points": ["-0.40 | -2.58 | 2.659 | –", "-0.32 | -2.04 | 1.449 | –", "-0.23 | -1.45 | 0.635 | (5.260)", "-0.15 | -0.97 | 0.249 | (4.595)", "0.00 | 0.00 | 0.000 | 3.239", "0.14 | 0.91 | 0.141 | 2.160", "0.29 | 1.83 | 0.450 | 1.381", "0.43 | 2.74 | 0.808 | 0.842", "0.57 | 3.66 | 1.132 | 0.471", "0.71 | 4.57 | 1.335 | 0.216", "0.86 | 5.48 | 1.459 | 0.058", "1.00 | 6.40 | 1.576 | 0.000", "1.23 | 7.86 | 1.873 | 0.165", "1.43 | 9.15 | 2.340 | 0.608", "1.65 | 10.53 | 3.091 | 1.397", "1.88 | 12.02 | (4.162) | 2.588"]}, "host_crystal": {"primitive_cell_Å": ["4.9192 0.0000 0.0000", "-2.4596 4.2602 0.0000", "0.0000 0.0000 5.4160"], "supercell_matrix": [[-2, 1, 0], [-2, -3, 0], [2, 1, 2]], "nearest_image_Å": 13, "means_over_directions_in_r²SCAN": {"optical_permittivity": 2.4, "static_permittivity": 4.5, "mean_longitudinal_optical_phonon_meV": 124}, "masses_of_one_band_and_valley_in_HSE06": {"electron": {"density_of_states": 0.49, "harmonic_mean": 0.49}, "hole": {"density_of_states": 4.2, "harmonic_mean": 3.0}}}, "notes_on_the_results": {"notes_with_values_in_HSE06_unless_they_name_another_method": ["This C_Si–S_O(+2) lies 0.44 eV above the lowest that was found at that charge, and so is metastable. The level between the two charges' lowest states is at 1.32 eV from the valence band's edge.", "In C_Si–S_O(+2), S has left its site.", "The search for starts, in HSE06 or r²SCAN, met a state well under its own lowest C_Si–S_O(+2), at this charge or another, in which the host had rearranged further or another defect had formed. That state wasn't taken as a start.", "At the other charge's structure C_Si–S_O(+2) has a lower electronic state than the one whose values are given: by 0.83 eV in HSE06 (net spin 2 μB), 1.26 eV in DD-r²SCAN (net spin 2 μB), 1.04 eV in HISS (net spin 2 μB) and 0.66 eV in r²SCAN (net spin 2 μB).", "In HSE06, HISS and r²SCAN the range of the electron's barrier includes an extension from a point at which two orbitals seem to mix, which tends to be too high.", "In HSE06, DD-r²SCAN, HISS and r²SCAN an atom moves by over 0.6 Å, so one straight vibration describes the change only roughly.", "In r²SCAN the level lies outside the gap, so one of the two charges would give up its carrier to a band.", "In r²SCAN the relaxation energy of C_Si–S_O(+2) is from a calculated point that the curves leave out, where the carrier has partly spread. The extended curve passes above it, at 1.61 eV, since the spreading lowers that point and the extension can overshoot.", "A level that involves a strongly relaxed state can depend on the cell. "]}, "run_times": ["HSE06 relaxation and search for lower electronic states in our DFT code, 4 runs (144 atoms): 18 to 34 s each on one H100.", "HSE06 in our DFT code: both charges' relaxations, the points of both curves, and the searches for lower electronic states (144 atoms): 209 s on one H100.", "HSE06 relaxation of the perfect supercell, and band edges in the primitive cell, in our DFT code (144 atoms): 15 s on one H200.", "HSE06 electron–phonon couplings with the band edges in our DFT code (144 atoms): 121 s on one H100.", "DD-r²SCAN in our DFT code: both charges' relaxations, the points of both curves, and the searches for lower electronic states (144 atoms): 348 s on one H100.", "DD-r²SCAN relaxation of the perfect supercell, and band edges in the primitive cell, in our DFT code (144 atoms): 14 s on one H200.", "HISS in our DFT code: both charges' relaxations, the points of both curves, and the searches for lower electronic states (144 atoms): 280 s on one H100.", "HISS relaxation of the perfect supercell, and band edges in the primitive cell, in our DFT code (144 atoms): 24 s on one H200.", "r²SCAN in our DFT code: both charges' relaxations, the points of both curves, and the searches for lower electronic states (144 atoms): 697 s on 32 vCPUs (Intel Xeon 6975P-C).", "r²SCAN relaxation of the perfect supercell, and band edges in the primitive cell, in our DFT code (144 atoms): 10 s on 32 vCPUs (AMD EPYC)."]}